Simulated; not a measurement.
{"formula": "MgInAlSe4", "space_group": "I-4", "property": "Raman spectrum", "method": {"name": "harmonic modes at Γ, from force constants by displacements in r²SCAN+rVV10, and Born charges and Raman tensors by perturbation theory in r²SCAN, with Placzek's formula for a powder's areas at 532 nm and 300 K, off resonance", "program": "The DFT code, with our own scripts for the modes, their symmetries and their areas", "known_error": "In our tests on 40 insulators, half of 110 measured Raman lines were met within 1.4%, and nine in ten within 7%; the line of largest area was the one that is measured strongest in 8 of 10 crystals (whose spectra we took from memory), and no efficiency was set against a measured one."}, "notes": ["Strongest means of largest area. Widths aren't calculated, and a narrow line may stand taller.", "Only a few kinds of bond are examined in naming a mode's motion, so it may also stretch others.", "The remaining notes are on the crystal's structure and ground state.", "The gap in r²SCAN+rVV10 is typically 20 to 30% too narrow, by our tests."], "caution": "Some of these results are doubtful; see the notes after them.", "values": {"lines_allowed_by_symmetry": 13, "strongest_line_cm-1": 128, "strongest_line_percent_of_area": 41, "strongest_line_efficiency_1e-9_per_cm_per_sr": 1400, "total_efficiency_1e-9_per_cm_per_sr": 3500, "lines": [{"frequency_cm-1": 72, "symmetry": "E", "area_percent_of_strongest": 65, "kinetic_energy_and_motion": "Se 73%, In 22%"}, {"frequency_cm-1": 85, "symmetry": "B", "area_percent_of_strongest": 9, "kinetic_energy_and_motion": "Se 48%, In 38%"}, {"frequency_cm-1": 108, "symmetry": "E", "area_percent_of_strongest": 2, "kinetic_energy_and_motion": "Se 66%, In 17%"}, {"frequency_cm-1": 128, "symmetry": "A", "area_percent_of_strongest": 100, "kinetic_energy_and_motion": "Se 100%"}, {"frequency_cm-1": 128, "symmetry": "B", "area_percent_of_strongest": 4, "kinetic_energy_and_motion": "Se 87%"}, {"frequency_cm-1": 176, "symmetry": "A", "area_percent_of_strongest": 41, "kinetic_energy_and_motion": "Se 100%"}, {"frequency_cm-1": 204, "symmetry": "A", "area_percent_of_strongest": 7, "kinetic_energy_and_motion": "Se 100%"}, {"frequency_cm-1": 208, "symmetry": "E", "area_percent_of_strongest": 9, "kinetic_energy_and_motion": "Se 61%, In 38%"}, {"frequency_cm-1": 218, "symmetry": "B", "area_percent_of_strongest": 4, "kinetic_energy_and_motion": "Se 62%, In 37%"}, {"frequency_cm-1": 272, "symmetry": "E", "area_percent_of_strongest": 2, "kinetic_energy_and_motion": "Mg 81%, Se 19%"}, {"frequency_cm-1": 289, "symmetry": "B", "area_percent_of_strongest": "<1", "kinetic_energy_and_motion": "Mg 66%, Se 27%"}, {"frequency_cm-1": 322, "symmetry": "B", "area_percent_of_strongest": "<1", "kinetic_energy_and_motion": "Al 75%; stretches Al–Se"}, {"frequency_cm-1": 370, "symmetry": "E", "area_percent_of_strongest": "<1", "kinetic_energy_and_motion": "Al 84%, Se 16%; stretches Al–Se"}], "optical_modes_by_where_symmetry_allows_them": {"Raman": "3A", "Raman and infrared": "5B + 5E"}, "mean_electronic_permittivity": 5.4}, "structure": {"cell": {"a": 5.88, "c": 10.892}, "sites": [["Mg", "2a", 0, 0, 0], ["In", "2b", 0, 0, 0.5], ["Al", "2c", 0, 0.5, 0.25], ["Se", "8g", 0.2483, 0.2485, 0.1409]], "relaxed_in": "r²SCAN+rVV10", "starting_structure": "a calculated one from the Alexandria database"}, "ground_state": {"method": "r²SCAN+rVV10", "program": "dft", "energy_above_hull_meV_per_atom": 4, "magnetic_order": "none"}, "notes_on_the_results": {"notes": ["In the vibration at 128 cm⁻¹, with the largest move of an atom taken as 0.1 Å, the first-order changes of length include +0.03 Å for Al–Se (2.39 Å long), +0.05 Å for Mg–Se (2.57 Å long) and +0.02 Å for In–Se (2.59 Å long).", "With a least direct gap of only 2.46 eV in r²SCAN+rVV10, the Raman strengths are rough, and in our test a gap of 1.2 eV gave ZnO the wrong strongest line. They grow fast as a gap narrows, so any error in the gap shows in them, and a laser of 2.33 eV that is near the real gap, or above it, gives other strengths, by resonance.", "Polar modes are given at their transverse frequencies, with only the Raman area that is scattered within about 15 cm⁻¹ of those. Their longitudinal and oblique waves scatter at other frequencies, up to 392 cm⁻¹, and are left out of the lines, the total and the shares.", "A separate calculation of its harmonic spectrum, by frozen waves, found no imaginary mode at its own wavevectors."]}, "run_times": {"this_property": ["r²SCAN+rVV10 finite-difference Γ-point phonons with their ground state (7 atoms, 75 k-points): 29 s on 16 vCPUs (AMD EPYC).", "r²SCAN DFPT permittivity and Born charges with their ground state (7 atoms, 75 k-points, further k-points of its own for the field's response): 21 s on 16 vCPUs (AMD EPYC).", "r²SCAN DFPT Raman tensors and χ⁽²⁾ with their ground state (7 atoms, 4×4×4 k-mesh, 5×5×5 k-mesh for the density and further k-points of its own for the field's response): 1.7 min on 16 vCPUs (AMD EPYC).", "Together these used 41 vCPU-minutes."]}}